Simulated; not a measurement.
{"material": "amorphous Ni₅₄Si₂₇Zr₁₉", "nominal_atomic_percent": {"Ni": 54.0, "Si": 27.0, "Zr": 19.0}, "how_its_cells_were_made": "The learned potential PET-MAD-S 1.6 cooled 6 melts of about 100 atoms (starting temperature 2000 to 2300 K) at 22 to 26 K/ps, with its pressure corrected to DFT's, to 45% of their starting temperature, and then to 300 K in a few ps. VASP, in r²SCAN at one k-point, without spin, then relaxed each glass's atoms and volume at 0 K. So fast a quench leaves more disorder than a real glass has, and the composition may really crystallise or unmix.", "cell": "Number 5 of 6. One cell's values scatter about the glass's.", "atoms_in_the_cell": {"Ni": 54, "Si": 27, "Zr": 19}, "structure": {"method": "A learned potential's quench, relaxed in r²SCAN by VASP.", "cubic_cell_side_angstrom": 10.943, "positions_angstrom": {"Ni": [[5.1, 5.84, 3.3], [9.31, 3.1, 2.56], [5.5, 3.26, 6.8], [1.47, 6.81, 1.19], [8.47, 4.69, 9.91], [2.29, 8.51, 8.53], [6.35, 2.36, 4.78], [2.32, 5.21, 7.65], [8.84, 8.96, 5.38], [3.26, 7.23, 6.75], [9.64, 4.93, 5.12], [7.39, 4.26, 3.15], [4.68, 2.71, 10.75], [2.62, 3.26, 1.41], [3.11, 10.55, 7.57], [9.81, 9.7, 1.3], [7.49, 7.57, 7.11], [2.78, 1.33, 3.04], [3.56, 7.55, 2.11], [5.28, 7.74, 10.74], [6.09, 0.84, 1.14], [2.41, 3.6, 9.55], [0.53, 7.03, 7.64], [2.45, 1.2, 9.33], [7.84, 1.78, 7.0], [9.77, 8.95, 7.76], [5.26, 8.59, 3.59], [7.21, 3.03, 0.9], [8.67, 2.64, 4.82], [4.62, 0.15, 9.71], [10.37, 7.3, 4.22], [0.23, 1.97, 8.87], [3.92, 6.77, 9.0], [6.52, 5.48, 1.13], [9.28, 0.38, 8.67], [0.91, 0.29, 4.26], [0.56, 2.16, 2.2], [4.39, 9.74, 1.21], [4.61, 4.43, 8.74], [0.11, 10.91, 10.37], [1.76, 6.32, 9.73], [2.45, 10.13, 10.37], [4.23, 9.31, 5.75], [10.18, 3.02, 6.71], [1.59, 6.32, 5.0], [6.58, 6.26, 9.26], [2.83, 9.54, 3.6], [7.6, 0.24, 4.93], [3.94, 2.21, 5.02], [1.99, 3.52, 4.0], [10.33, 6.02, 0.09], [5.61, 6.96, 5.49], [10.31, 3.55, 0.2], [9.64, 0.7, 3.16]], "Si": [[3.7, 0.99, 0.94], [10.27, 9.57, 3.73], [1.28, 4.7, 0.24], [9.61, 6.92, 6.32], [4.22, 2.24, 8.52], [5.36, 6.07, 7.42], [1.15, 2.01, 0.03], [8.64, 9.96, 10.27], [3.0, 8.07, 10.82], [7.79, 10.17, 7.27], [6.25, 4.69, 4.96], [3.56, 7.44, 4.52], [0.82, 4.42, 5.86], [5.91, 7.52, 1.87], [6.3, 4.2, 10.16], [1.42, 7.76, 3.22], [2.9, 5.34, 2.87], [7.47, 1.65, 2.92], [9.08, 2.71, 8.81], [8.7, 4.88, 1.28], [10.88, 2.47, 4.38], [6.53, 9.13, 5.34], [2.93, 0.16, 5.27], [9.07, 6.73, 8.73], [6.29, 9.83, 10.82], [10.2, 7.56, 1.88], [0.84, 10.52, 8.27]], "Zr": [[8.0, 7.55, 0.14], [1.91, 2.13, 6.85], [7.82, 6.76, 3.81], [5.41, 0.63, 6.63], [5.29, 8.83, 8.21], [4.96, 3.24, 2.64], [6.81, 1.36, 9.42], [7.84, 4.58, 7.18], [1.24, 8.92, 5.92], [5.07, 0.2, 3.53], [3.66, 4.73, 5.62], [3.99, 5.43, 0.29], [0.14, 8.34, 10.08], [7.57, 9.78, 2.52], [0.11, 5.0, 2.81], [9.23, 1.33, 0.63], [10.01, 0.46, 6.13], [1.37, 10.37, 1.68], [0.03, 4.66, 8.61]]}}, "density": {"method": "The volume that VASP's r²SCAN gave after the learned potential's quench.", "known_error": "Against 31 measured amorphous metals it was 3% high on average, and its root-mean-square error in a change was 9%.", "g_per_cm3": 7.17}, "resistivity": {"method": "Calculated by the Kubo–Greenwood formula, in r²SCAN without spin, by our plane-wave PAW DFT code, at 500 eV on a shifted 3×3×3 mesh. The formula's delta function is broadened to a half-width of 0.1 eV at 1/e of its height. The conductivity is averaged over the axes. The structure is VASP's relaxed one, with no thermal motion, so the temperature enters only by the Fermi function. Spin–orbit coupling, localisation beyond the cell, and a real sample's impurities, voids and surfaces are left out.", "known_error": "It narrowly missed our bar on 93 measured amorphous metals with under 40% of Mn, Fe and Co. It was about 10% low on average, and the root-mean-square error of the logarithm was 26% (32% among films), against 53% for one constant. By a split made afterwards, the 71 that are based on transition metals give 21% against 28%, with 83% of clearly different pairs in the right order, where our bar is 85%. All ten that measure over 300 µΩ cm came out at 0.4 to 0.7 of that. Only one of the 93 held nitrogen, and none was a boride or phosphide of an early transition metal.", "cautions": ["Some of these results are doubtful; see the notes after them."], "at_300_k_microohm_cm": 208.0, "at_other_broadenings_microohm_cm": {"0.05 eV": 219.0, "0.2 eV": 194.0, "0.4 eV": 188.0}, "notes_on_the_results": {"cautions": ["In this cell, the program found no broadening at which the conductivity is level at 300 K.", "The ten checked alloys that were calculated at over 200 µΩ cm came out at 0.5 to 1.4 of their measured values, and mostly too low."]}}, "density_of_states": {"method": "Our sums over the same levels, in r²SCAN without spin, by our plane-wave PAW DFT code, each broadened by exp(−x²/s²) with s = 0.15 eV, and counting both spins.", "known_error": "It wasn't checked against measurements. A measured Sommerfeld coefficient is larger than the bare one, by the electrons' coupling to vibrations and spins.", "at_the_fermi_level_per_ev_and_atom": 0.54}, "run_times": ["r²SCAN ground state and Kubo–Greenwood sums in our DFT code (100 atoms): 167 s on 16 vCPUs (AMD EPYC)."]}